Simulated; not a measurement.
{"formula": "Mo2O2(PO4)(P2O7)", "space_group": "P-1", "property": "magnetic ground state among collinear orders", "method": {"name": "r²SCAN+U (U = 2.7 eV on Mo)", "program": "dft", "known_error": "On oxides and halides with a U in our tests, it told rightly whether a magnet has a net moment or is an antiferromagnet in 158 of 184, missed measured ordered moments by 0.3 μB on average, and gave an order to 10 of 11 that really have none. Its competing phases and elements may have used any of our builds. Put on one zero, their energies agreed within 0.13 meV per atom in nine of ten, but about one magnetic run in fifty ended in another state."}, "notes": ["The moments are spins alone, and a site's is that within a sphere whose radius is about 0.4 of its atom's shortest bond. That holds only a third to three quarters of a 4d or 5d ion's spin.", "A label such as Mo2 counts that element's sites, in the structure's order.", "The gap in r²SCAN+U may be too narrow, but a U on Mo or W can also open a gap in a crystal that is really a metal.", "A U can give moments to a compound with one d electron that really has none, as it does the metal SrVO₃, and VO₂, whose ions really pair."], "caution": "Some of these results are doubtful; see the notes after them.", "values": {"magnetic_order": "ferromagnetic", "kind_of_order_is_decided_in_this_method": false, "net_moment_μB_per_formula_unit": 1.0, "magnetisation_T": 0.045, "site_moments_μB": {"Mo2": 0.43, "O11": -0.11}}, "structure": {"cell": {"a": 6.346, "b": 7.489, "c": 11.424, "alpha": 77.24, "beta": 86.49, "gamma": 77.95}, "sites": [["Mo", "2i", 0.1932, 0.2033, 0.1004], ["Mo", "2i", 0.2499, 0.1957, 0.5964], ["P", "2i", 0.1163, 0.4585, 0.321], ["P", "2i", 0.2557, 0.7879, 0.3336], ["P", "2i", 0.2729, 0.947, 0.8863], ["O", "2i", 0.0695, 0.7938, 0.4238], ["O", "2i", 0.1073, 0.8204, 0.8916], ["O", "2i", 0.1113, 0.4622, 0.6487], ["O", "2i", 0.1325, 0.3558, 0.216], ["O", "2i", 0.1762, 0.372, 0.9771], ["O", "2i", 0.2342, 0.1146, 0.7841], ["O", "2i", 0.2501, 0.3314, 0.4232], ["O", "2i", 0.2387, 0.6251, 0.2648], ["O", "2i", 0.2397, 0.967, 0.2412], ["O", "2i", 0.2558, 0.0062, 1.008], ["O", "2i", 0.3293, 0.9747, 0.5855], ["O", "2i", 0.4692, 0.7261, 0.3966], ["O", "2i", 0.4963, 0.8192, 0.8819]], "relaxed_in": "r²SCAN+U (U = 2.7 eV on Mo)", "starting_structure": "a calculated one from the Materials Project"}, "ground_state": {"method": "r²SCAN+U", "program": "dft", "energy_above_hull_meV_per_atom": 3}, "notes_on_the_results": {"notes": ["A second start reached a lower form with another magnetic state, so the kind of order isn't decided.", "The lowest orders that were compared lie within 1 meV per magnetic atom of each other, so in this method the crystal would order only below about 10 K, if at all, unless other pairs of spins couple more strongly.", "Started from a learned potential's guess instead, DFT relaxes the crystal into another form, with space group P-1 and 14.20 Å³ per atom, which is 4 meV per atom lower. That form is antiferromagnetic, with moments of up to 0.42 μB within atomic spheres.", "The magnetic order is undecided, since the lowest states are too close to rank with confidence. One of them has opposed spins and no net moment, and the values are for another.", "This is the lowest state found from 17 collinear starts. The gap depends on the order: in r²SCAN+U and on the same k-points, another state, with opposed spins and no net moment, has a gap that is 0.07 eV wider.", "The electrons with a U may settle in several states, and this is the lowest that a search found in this cell."]}}